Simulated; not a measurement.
{"fragment": "cyclo[C(CC)CCHCHCH]", "formula": "C7H3", "face": "CoAl(110)", "about": "Part of a network of reactions for the thermal atomic layer deposition of CoAl on itself. The slab was cut from the crystal at rev-vdW-DF2's lattice (a = 2.839 Å), and is 6.2 Å thick, with its lowest 50% of atoms held and Al and Co outermost. It's the face that NiAl and RhAl have lowest in rev-vdW-DF2, and its surface energy is 5% above that of CoAl's own lowest, (210), at the middle of the film's range of chemical potentials. In rev-vdW-DF2's tests of this slab with Cl, CO and an adatom, a finer k-mesh than the energies' moved an energy of adsorption by up to 0.02 eV (0.8%), a wider cell (where the site was the same) by 0.006 eV (0.3%), and more held layers by 0.04 eV (1.9%), where the percentages are of those energies' mean size. The clean slab has no moment in rev-vdW-DF2, but r²SCAN+rVV10 has a magnetic state that is 41 meV an atom lower, which isn't used.", "method": "Plane-wave PAW DFT. rev-vdW-DF2 made the structures and vibrations, from starts that learned potentials proposed, and r²SCAN+rVV10, optB88-vdW and RPBE are single points on those structures. optB88-vdW is close kin to rev-vdW-DF2, so their agreement shows little, and RPBE has no dispersion, so it binds large fragments too weakly. A star marks what is adsorbed. Each fragment is alone in its cell on a clean face, where a film that grows is crowded and rough. Energies are electronic, with no zero-point energy unless they say so. The slab is Al32Co32, with its lowest 32 atoms held, in a cell of 0.91 nm² by 25 Å, with a dipole correction. Its k-mesh is 2×2 shifted for structures and 3×3 shifted for energies, which are extrapolated from a Gaussian smearing of 0.2 eV. Each energy had a search for lower electronic states. rev-vdW-DF2's also tested for a magnet, and the other methods have spin only where it found one. Free molecules and solids were relaxed in rev-vdW-DF2 too, in cells and meshes of their own, and each method has one cutoff for them and the slab. Atoms count as bonded within 1.22 times the sum of their covalent radii plus 0.1 Å, and hollows of different stacking aren't told apart. Wavenumbers are with the slab held still, so by the reduced mass the stretch of a bond to one of its atoms is too low, by up to about half where that atom is much the lighter.", "search": "The learned potential PET-MAD relaxed 112 starts, which were made by docking it at random sites. It then tried 96 changes to the lowest. Another learned potential relaxed 144 more starts. DFT relaxed 5 of the proposed structures.", "known_errors": ["Against 9 binding energies of H, O and small molecules on Ru, Rh and Ir, derived from measurements, the mean absolute error was 0.33 eV (29% of the mean size) in rev-vdW-DF2, 0.49 (43%) in r²SCAN+rVV10, 0.33 (29%) in optB88-vdW and 0.29 (25%) in RPBE. In rev-vdW-DF2, all of them were too strong. RPBE's error is mostly that of NH₃ and two alkanes, which it binds too weakly or not at all. In rev-vdW-DF2, 7 differences between them of over 0.2 eV (0.61 on average) were 25% off, and 100% had the right sign. So rev-vdW-DF2 missed our pass mark (0.2 eV and 25%, with differences under 50% off and 85% right in sign). Trends between faces are barely tested. No measured case had a halogen, a precursor or a large ligand, or was on Mo or a compound.", "A random 75 early fragments were searched again, about three times as hard and from another seed. In rev-vdW-DF2 that found a state over 0.1 eV lower (3% of a mean formation energy) in 6 of them, by at most 0.8 eV. The larger ones among them had had about 50 to 65 starts on PET-MAD, where later ones have 112."], "first_starts_that_became_something_else_on_PET-MAD": {"CCHCC(CH)CC* + H*": 1, "cyclo[C(CC)CCHCCH]* + H*": 1, "CHCHCC(CH)CC*": 1}, "formation_energy_eV": {"reaction": "7 CH4(g) → cyclo[C(CC)CCHCHCH]* + 12.5 H2(g)", "rev-vdW-DF2": 8.62, "r²SCAN+rVV10": 9.54, "optB88-vdW": 8.7, "RPBE": 10.74, "range": "2.12 eV, 23% of their mean size (0.92 eV without RPBE)", "signs": "agree"}, "in_rev-vdW-DF2": {"bonded": "C to 1 Al and 2 Co; C to 1 Al and 1 Co (×2); C to 1 Al; C to 1 Co", "bonds_to_the_slab_Å": {"C1–Co(s)": [1.86, 2.05], "C1–Al(s)": [2.12], "C2–Co(s)": [2.07], "C2–Al(s)": [2.3], "C3–Al(s)": [2.3], "C4–Co(s)": [1.93], "C4–Al(s)": [2.18], "C5–Co(s)": [2.17]}, "own_bonds_Å": {"C1–C2": 1.31, "C2–C3": 1.44, "C3–C4": 1.46, "C4–C5": 1.47, "C5–C7": 1.45, "C3–C9": 1.44, "C7–C9": 1.38}, "bader_charge_e": -1.88, "bader_charges_e": {"C1": -0.59, "C2": -0.52, "C3": -0.13, "C4": -0.5, "C5": -0.16, "C7": -0.06, "C9": -0.04}, "work_function_eV": {"clean": 5.0, "with_it": 4.75}, "d_band_centre_of_the_bonded_atoms_when_clean_eV": -0.72, "largest_move_of_a_slab_atom_Å": 0.2, "wavenumbers_cm-1": "97 151 193 213 252 318 362 407 482 491 564 604 609 657 741 799 865 900 1022 1028 1067 1139 1183 1246 1348 1429 1691 3037 3108 3131", "poses_and_their_eV_above_it_on_the_structures_mesh": [["C to 1 Al and 2 Co; C to 1 Al and 1 Co (×2); C to 1 Al; C to 1 Co", 0.0], ["C to 1 Al and 2 Co (×2); C to 1 Al and 1 Co; C to 1 Al; C to 1 Co", 0.08], ["C to 1 Al and 2 Co; C to 1 Al and 1 Co (×2); C to 1 Al", 0.26], ["C to 1 Al and 2 Co; C to 1 Co; C to 1 Al; C to 1 Al and 1 Co", 0.32], ["C to 2 Al and 1 Co (×2); C to 1 Co; C to 1 Al and 1 Co; C to 1 Al", 0.32]], "structure_Å": "C1 0.00 0.00 1.19; C2 0.20 1.25 1.53; C3 0.05 2.59 2.03; C4 -0.93 3.50 1.45; C5 -0.59 4.82 2.01; H6 -1.35 5.55 2.28; C7 0.55 4.65 2.89; H8 0.99 5.44 3.50; C9 0.93 3.32 2.90; H10 1.77 2.89 3.45; Al(s) -1.38 0.95 -0.11; Co(s) 1.32 0.81 -0.16; Co(s) -0.28 -1.33 -0.08; Al(s) 0.52 3.15 -0.15; Co(s) -2.03 3.29 -0.12; Co(s) -0.43 5.45 -0.06"}, "run_times": ["a search for a fragment's poses with the learned potential PET-MAD (74 atoms): 540 s on 16 vCPUs (AMD EPYC).", "relaxations with a learned potential, and not DFT (74 atoms): 19 s on one shared H100.", "rev-vdW-DF2 relaxation of a slab, 6 runs (64 to 74 atoms): 17 to 230 s each on 16 vCPUs (AMD EPYC, Intel Xeon).", "rev-vdW-DF2 single point on a slab, with a search for lower electronic states, 4 runs (64 to 74 atoms): 11 to 408 s each on 16 vCPUs (AMD EPYC).", "r²SCAN+rVV10 single point on a slab, with a search for lower electronic states, 2 runs (64 to 74 atoms): 66 to 214 s each on 16 vCPUs (AMD EPYC, Intel Xeon).", "optB88-vdW single point on a slab, with a search for lower electronic states, 2 runs (64 to 74 atoms): 23 to 41 s each on 16 vCPUs (AMD EPYC).", "RPBE single point on a slab, with a search for lower electronic states, 2 runs (64 to 74 atoms): 18 to 86 s each on 16 vCPUs (AMD EPYC, Intel Xeon).", "rev-vdW-DF2 force constants of an adsorbate by finite differences in the DFT code, 2 runs (74 atoms): 343 to 352 s each on 16 vCPUs (AMD EPYC)."]}